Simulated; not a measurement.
{"formula": "HoCrBr6", "space_group": "C2", "property": "band gap", "method": {"name": "HSE06, without phonons or spin–orbit coupling", "program": "our DFT code", "known_error": "In our tests on 44 magnetic insulators of 3d metals, HSE06 missed the measured gap, mostly an edge of absorption, by 0.7 eV on average, and was usually too wide."}, "notes": ["The least direct gap is taken within one spin.", "Real 4f levels can lie within the gap, and absorb light below it.", "Excitations within a partly filled d shell can absorb light far below this gap.", "Coordinates of k are in the reciprocal axes of the conventional cell.", "The remaining notes are on the crystal's structure and ground state.", "Ho is calculated as trivalent, with its 4f electrons held in the core, so their moment and levels are left out. Its PAW file is pslibrary's, regenerated with an added f projector that was set by agreement with VASP.", "r²SCAN+U+rVV10 can choose the wrong magnetic order, or give one to a crystal that really has none."], "caution": "The crystal's structure or ground state is in some doubt; see the notes after the results.", "values": {"band_gap_eV": 3.01, "gap_type": "indirect", "valence_top_at": "zone-boundary point k = (0, 1, 0)", "conduction_bottom_at": "zone-boundary point k = (0, 1, 0.5)", "least_direct_gap_eV": 3.24, "least_direct_gap_at": "zone-boundary point k = (0.5, 0.5, 0)", "sizes_of_the_largest_moments_within_atomic_spheres_μB": {"Cr": 2.93}}, "structure": {"cell": {"a": 6.684, "b": 11.565, "c": 6.61, "beta": 109.46}, "sites": [["Ho", "2a", 0, 0, 0], ["Cr", "2a", 0, 0.3326, 0], ["Br", "4c", 0.2279, 0.3325, 0.7629], ["Br", "4c", 0.2296, 0.1799, 0.2445], ["Br", "4c", 0.2322, 0.4853, 0.2415]], "relaxed_in": "r²SCAN+U+rVV10 (U = 1 eV on Cr)", "starting_structure": "a calculated one from the Open Quantum Materials Database"}, "ground_state": {"method": "r²SCAN+U+rVV10", "program": "our DFT code", "energy_above_hull_meV_per_atom": 20, "band_gap_eV": 2.1, "magnetic_order_without_4f_moments": "ferromagnetic", "kind_of_order_is_decided_in_this_method": false}, "notes_on_the_results": {"notes": ["Both edges belong to the majority spin.", "The remaining notes are on the crystal's structure and ground state.", "The magnetic order is undecided, since the lowest states are too close to rank with confidence.", "The gap depends on the order: in r²SCAN+U+rVV10 and on the same k-points, another state, with opposed spins and no net moment, has a gap that is 0.19 eV wider."]}, "run_times": {"this_property": ["Our DFT code, HSE06 single point with band energies (8 atoms, 30 k-points, bands at 6 k-points, spin-polarised): 3.8 min on 16 vCPUs (Intel Xeon)."]}}